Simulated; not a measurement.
{"formula": "Y6Bi3SbAs2", "space_group": "C2/m", "property": "relaxed structure and formation energy", "method": {"name": "r²SCAN+rVV10", "program": "dft"}, "notes": ["A learned potential took the relaxation's first steps, and DFT finished it. No distortion of lower symmetry was looked for, except any that an order of spins or orbitals brings, so the crystal may be unstable against one.", "The values with spin–orbit coupling rest on a further run, with no atom moved. All the others leave it out.", "The hull is built from a list of measured and predicted phases of these elements, in the same method. Most of those were relaxed by a learned potential and then loosely by DFT, which in a few left the potential's cell as it was.", "In our tests the cohesive energies of 22 transition metals missed by 0.4 eV per atom on average, and a compound carries its elements' errors in proportion.", "Without spin–orbit coupling, which lowers free atoms of Tl, Pb, Bi and Po, the cohesive energy is too high.", "The states at the Fermi level are averaged over about 0.1 eV.", "A label such as Y1 counts that element's sites, in the structure's order.", "Our list of phases has no other structure of this formula, so none was compared."], "structure": {"cell": {"a": 18.866, "b": 4.299, "c": 8.682, "beta": 103.78}, "sites": [["Y", "4i", 0.1678, 0, 0.5993], ["Y", "4i", 0.1721, 0, 0.0715], ["Y", "4i", 0.4928, 0, 0.249], ["Bi", "2a", 0, 0, 0], ["Bi", "4i", 0.3358, 0, 0.6683], ["Sb", "2c", 0, 0, 0.5], ["As", "4i", 0.3319, 0, 0.1648]], "relaxed_in": "r²SCAN+rVV10", "before_relaxation": {"source": "a calculated one from the Alexandria database", "space_group": "C2/m", "cell": {"a": 18.98, "b": 4.322, "c": 8.737, "beta": 103.82}, "sites": [["Y", "4i", 0.168, 0, 0.6005], ["Y", "4i", 0.1725, 0, 0.0705], ["Y", "4i", 0.4919, 0, 0.2493], ["Bi", "2a", 0, 0, 0], ["Bi", "4i", 0.3364, 0, 0.6685], ["Sb", "2c", 0, 0, 0.5], ["As", "4i", 0.3317, 0, 0.1648]]}}, "values": {"formation_energy_eV_per_atom": -1.386, "energy_above_hull_meV_per_atom": 29, "cohesive_energy_eV_per_atom": 4.94, "band_gap_eV": 0.0, "states_at_fermi_level_per_eV_per_atom": 0.13, "unenhanced_sommerfeld_coefficient_mJ_per_K2_per_mol_of_atoms": 0.3, "density_g_per_cm3": 6.95, "volume_Å3_per_atom": 28.5, "magnetic_order": "none", "formation_energy_with_spin_orbit_eV_per_atom": -1.38, "band_gap_with_spin_orbit_eV": 0.0, "states_at_fermi_level_with_spin_orbit_per_eV_per_atom": 0.15, "dimensions_of_bonding": 3, "is_polar": false, "nearest_neighbours_Å": {"Y–As": 2.93, "Y–Sb": 3.04, "Y–Bi": 3.07}, "neighbours": {"Y1": "2 As at 2.97 Å, 1 Sb at 3.08 Å and 3 Bi (1 at 3.08 and 2 at 3.15 Å)", "Y2": "3 As (1 at 2.93 and 2 at 2.96 Å) and 3 Bi (2 at 3.15 and 1 at 3.16 Å)", "Y3": "1 As at 2.95 Å, 2 Sb at 3.04 Å and 3 Bi (2 at 3.07 and 1 at 3.14 Å)", "Bi1": "6 Y (4 at 3.07 and 2 at 3.16 Å) [octahedron, angles 86 to 94°]", "Bi2": "6 Y (1 at 3.08, 1 at 3.14 and 4 at 3.15 Å) [octahedron, angles 85 to 94°]", "Sb": "6 Y (4 at 3.04 and 2 at 3.08 Å) [octahedron, angles 86 to 94°]", "As": "6 Y at 2.93 to 2.97 Å [AsY₆ octahedron, angles 87 to 93°]"}, "lowest_mixture_of_other_formulas": [{"formula": "YBi", "space_group": "Fm-3m", "share_of_atoms": 0.458, "formation_energy_eV_per_atom": -1.141, "structure_is_from": "the Materials Project"}, {"formula": "YAs", "space_group": "Fm-3m", "share_of_atoms": 0.333, "formation_energy_eV_per_atom": -1.831, "structure_is_from": "the Materials Project"}, {"formula": "Y5BiSb4", "space_group": "R-3m", "share_of_atoms": 0.208, "formation_energy_eV_per_atom": -1.352, "structure_is_by_analogy": true}], "energy_above_that_mixture_meV_per_atom": 29}, "notes_on_the_results": {"notes": ["Through its 2 As, Y1 shares an edge with 1 Y, and corners with 8 Y (Y–As–Y 90 to 179°). Through its 3 As, Y2 shares edges with 3 Y, and corners with 9 Y (Y–As–Y 91 to 179°). Through its 1 As, Y3 shares corners with 5 Y (Y–As–Y 90 to 178°). That count leaves out Bi and Sb.", "The formation energy is relative to hcp Y (ferromagnetic in r²SCAN+rVV10, unlike the real metal; the moments lower that metal by about 40 meV per Y atom), rhombohedral Bi, rhombohedral Sb and grey As.", "No lower state came from starting with parallel spins."], "on_the_method": {"known_error": "On compounds with a large volume per atom in our tests, it missed measured formation enthalpies by 0.06 eV per atom and volumes by 1.7% on average. Its competing phases and elements may have used any of our builds. Put on one zero, their energies agreed within 0.13 meV per atom in nine of ten, but about one magnetic run in fifty ended in another state."}}, "run_times": {"relaxation_and_ground_state": ["The learned potential PET-MAD, first guess at the structure, which DFT may not use (12 atoms): 9 s on 4 vCPUs (Intel Xeon).", "r²SCAN+rVV10 single point (12 atoms, 36 k-points, spin-polarised): 25 s on 4 vCPUs (Intel Xeon).", "r²SCAN+rVV10 single point, 4 runs (12 atoms): from 5 s (96 k-points, light settings) to 20 s (96 k-points, spin-polarised, light settings) on 16 vCPUs, summing to 47 s.", "r²SCAN+rVV10 relaxation (12 atoms, 135 k-points, 4 steps): 13 s on 16 vCPUs (Intel Xeon).", "r²SCAN+rVV10 single point with band energies (12 atoms, 135 k-points, bands at 196 k-points): 16 s on 16 vCPUs (AMD EPYC).", "r²SCAN+rVV10 single point with density of states (12 atoms, 80 k-points, 640-point k-mesh for the density of states): 15 s on 16 vCPUs (AMD EPYC).", "r²SCAN+rVV10+SOC single point with density of states (12 atoms, 80 k-points, 640-point k-mesh for the density of states): 83 s on 16 vCPUs (Intel Xeon).", "Together these used 49 vCPU-minutes."]}}